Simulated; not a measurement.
{"formula": "NaCuZr2F11", "space_group": "P-1", "property": "infrared spectrum", "method": {"name": "r²SCAN, from the harmonic vibrations at Γ and the Born charges, with those charges from Berry phases, and with the electronic permittivity in HSE06", "program": "dft", "known_error": "In our tests of r²SCAN on 200 measured infrared and Raman lines of 41 crystals, half of the frequencies were within 1.6% and nine in ten within 7%, soft ones worst, but no intensity was compared with a measurement; none of those tests was on a magnet."}, "notes": ["In our tests HSE06's electronic permittivity was 5% below the measured one in MnO, and 7 to 25% below PBEsol+U's in four oxides.", "By symmetry, the optical modes are 18Ag, seen in Raman spectra alone; and 24Au, seen in infrared spectra alone.", "Only a few kinds of bond are examined in naming a mode's motion, so it may also stretch others.", "The lines are at their harmonic, transverse frequencies. Stability away from Γ wasn't calculated. Intensities are areas, averaged over directions and for a mole of the formula as it's written. A relative one has the largest as 100, and is null where symmetry forbids the line. Only the main shares of the kinetic energy are given.", "The remaining notes are on the crystal's structure and ground state.", "r²SCAN can choose the wrong magnetic order, or give one to a crystal that really has none."], "caution": "Some of these results are doubtful; see the notes after them.", "structure": {"cell": {"a": 5.426, "b": 5.776, "c": 7.657, "alpha": 110.5, "beta": 96.31, "gamma": 106.27}, "sites": [["Na", "1a", 0, 0, 0], ["Cu", "1g", 0, 0.5, 0.5], ["Zr", "2i", 0.4853, 0.2679, 0.7636], ["F", "1f", 0.5, 0, 0.5], ["F", "2i", 0.1997, 0.9326, 0.7226], ["F", "2i", 0.2013, 0.3802, 0.6512], ["F", "2i", 0.2542, 0.5098, 0.3481], ["F", "2i", 0.2247, 0.8011, 0.1145], ["F", "2i", 0.3612, 0.3316, 0.0294]], "relaxed_in": "r²SCAN", "starting_structure": "a calculated one from the Materials Project"}, "values": {"infrared_active_lines": 24, "strongest_line_cm-1": 510, "its_intensity_km_per_mol": 798, "total_intensity_km_per_mol": 5082, "highest_polar_longitudinal_frequency_cm-1": 684, "lines": [{"frequency_cm-1": 48, "symmetry": "Au", "relative_intensity": 2, "raman_active": false, "kinetic_energy": "F 95%"}, {"frequency_cm-1": 55, "symmetry": "Ag", "relative_intensity": null, "raman_active": true, "kinetic_energy": "F 95%"}, {"frequency_cm-1": 71, "symmetry": "Au", "relative_intensity": 5, "raman_active": false, "kinetic_energy": "Na 68%, F 24%"}, {"frequency_cm-1": 82, "symmetry": "Ag", "relative_intensity": null, "raman_active": true, "kinetic_energy": "F 89%"}, {"frequency_cm-1": 98, "symmetry": "Au", "relative_intensity": 2, "raman_active": false, "kinetic_energy": "F 87%"}, {"frequency_cm-1": 98, "symmetry": "Ag", "relative_intensity": null, "raman_active": true, "kinetic_energy": "F 94%"}, {"frequency_cm-1": 114, "symmetry": "Au", "relative_intensity": 4, "raman_active": false, "kinetic_energy": "F 74%, Cu 17%"}, {"frequency_cm-1": 130, "symmetry": "Au", "relative_intensity": 0, "raman_active": false, "kinetic_energy": "F 56%, Cu 34%"}, {"frequency_cm-1": 132, "symmetry": "Ag", "relative_intensity": null, "raman_active": true, "kinetic_energy": "F 79%, Zr 21%"}, {"frequency_cm-1": 133, "symmetry": "Au", "relative_intensity": 7, "raman_active": false, "kinetic_energy": "F 60%, Cu 24%"}, {"frequency_cm-1": 149, "symmetry": "Ag", "relative_intensity": null, "raman_active": true, "kinetic_energy": "F 96%"}, {"frequency_cm-1": 152, "symmetry": "Au", "relative_intensity": 25, "raman_active": false, "kinetic_energy": "F 71%, Cu 16%"}, {"frequency_cm-1": 165, "symmetry": "Au", "relative_intensity": 23, "raman_active": false, "kinetic_energy": "F 75%, Na 18%"}, {"frequency_cm-1": 173, "symmetry": "Ag", "relative_intensity": null, "raman_active": true, "kinetic_energy": "F 61%, Zr 39%"}, {"frequency_cm-1": 193, "symmetry": "Ag", "relative_intensity": null, "raman_active": true, "kinetic_energy": "F 72%, Zr 28%"}, {"frequency_cm-1": 198, "symmetry": "Au", "relative_intensity": 7, "raman_active": false, "kinetic_energy": "F 77%, Cu 16%"}, {"frequency_cm-1": 210, "symmetry": "Ag", "relative_intensity": null, "raman_active": true, "kinetic_energy": "F 80%, Zr 20%"}, {"frequency_cm-1": 213, "symmetry": "Au", "relative_intensity": 22, "raman_active": false, "kinetic_energy": "F 63%"}, {"frequency_cm-1": 221, "symmetry": "Ag", "relative_intensity": null, "raman_active": true, "kinetic_energy": "F 82%, Zr 18%"}, {"frequency_cm-1": 224, "symmetry": "Au", "relative_intensity": 38, "raman_active": false, "kinetic_energy": "F 66%, Na 18%"}, {"frequency_cm-1": 235, "symmetry": "Au", "relative_intensity": 10, "raman_active": false, "kinetic_energy": "F 79%, Cu 15%"}, {"frequency_cm-1": 248, "symmetry": "Au", "relative_intensity": 16, "raman_active": false, "kinetic_energy": "Na 50%, F 36%"}, {"frequency_cm-1": 251, "symmetry": "Ag", "relative_intensity": null, "raman_active": true, "kinetic_energy": "F 87%"}, {"frequency_cm-1": 266, "symmetry": "Au", "relative_intensity": 5, "raman_active": false, "kinetic_energy": "Na 52%, F 34%"}, {"frequency_cm-1": 275, "symmetry": "Ag", "relative_intensity": null, "raman_active": true, "kinetic_energy": "F 90%"}, {"frequency_cm-1": 296, "symmetry": "Au", "relative_intensity": 6, "raman_active": false, "kinetic_energy": "Cu 40%, F 33%, Zr 15%"}, {"frequency_cm-1": 312, "symmetry": "Au", "relative_intensity": 7, "raman_active": false, "kinetic_energy": "F 35%, Cu 31%, Zr 20%"}, {"frequency_cm-1": 324, "symmetry": "Ag", "relative_intensity": null, "raman_active": true, "kinetic_energy": "Zr 73%, F 27%"}, {"frequency_cm-1": 345, "symmetry": "Au", "relative_intensity": 7, "raman_active": false, "kinetic_energy": "F 93%"}, {"frequency_cm-1": 378, "symmetry": "Au", "relative_intensity": 25, "raman_active": false, "kinetic_energy": "F 87%", "motion": "stretches Zr–F"}, {"frequency_cm-1": 383, "symmetry": "Ag", "relative_intensity": null, "raman_active": true, "kinetic_energy": "F 92%", "motion": "stretches Zr–F"}, {"frequency_cm-1": 414, "symmetry": "Ag", "relative_intensity": null, "raman_active": true, "kinetic_energy": "F 97%", "motion": "stretches Zr–F"}, {"frequency_cm-1": 418, "symmetry": "Au", "relative_intensity": 70, "raman_active": false, "kinetic_energy": "F 89%", "motion": "stretches Zr–F"}, {"frequency_cm-1": 462, "symmetry": "Au", "relative_intensity": 67, "raman_active": false, "kinetic_energy": "F 84%, Zr 15%", "motion": "stretches Zr–F"}, {"frequency_cm-1": 467, "symmetry": "Ag", "relative_intensity": null, "raman_active": true, "kinetic_energy": "F 82%, Zr 18%", "motion": "stretches Zr–F"}, {"frequency_cm-1": 483, "symmetry": "Au", "relative_intensity": 86, "raman_active": false, "kinetic_energy": "F 85%", "motion": "stretches Zr–F"}, {"frequency_cm-1": 504, "symmetry": "Ag", "relative_intensity": null, "raman_active": true, "kinetic_energy": "F 95%", "motion": "stretches Zr–F"}, {"frequency_cm-1": 510, "symmetry": "Au", "relative_intensity": 100, "raman_active": false, "kinetic_energy": "F 89%", "motion": "stretches Zr–F and Cu–F"}, {"frequency_cm-1": 554, "symmetry": "Au", "relative_intensity": 89, "raman_active": false, "kinetic_energy": "F 85%", "motion": "stretches Zr–F"}, {"frequency_cm-1": 588, "symmetry": "Ag", "relative_intensity": null, "raman_active": true, "kinetic_energy": "F 83%, Zr 17%", "motion": "stretches Zr–F"}, {"frequency_cm-1": 615, "symmetry": "Ag", "relative_intensity": null, "raman_active": true, "kinetic_energy": "F 99%", "motion": "stretches Zr–F"}, {"frequency_cm-1": 632, "symmetry": "Au", "relative_intensity": 13, "raman_active": false, "kinetic_energy": "F 95%", "motion": "stretches Zr–F"}]}, "ground_state": {"method": "r²SCAN", "program": "dft", "energy_above_hull_meV_per_atom": 13, "magnetic_order": "ferromagnetic", "kind_of_order_is_decided_in_this_method": false}, "notes_on_the_results": {"notes": ["The second strongest line, at 554 cm⁻¹, is 89% as strong as the strongest, so a small error could make them change places.", "The Born charges, as means over directions and each element's atoms, are 1.17 for Na, 2.32 for Cu, 4.70 for Zr and −1.17 for F. A line's dipole needn't follow from the mean Born charges, since their principal values run from −2.69 to −0.51 for F.", "The remaining notes are on the crystal's structure and ground state.", "The magnetic order is undecided, since the lowest states are too close to rank with confidence.", "Without a U, the gap in r²SCAN of a compound with moments on an open d shell can be several times too narrow."]}, "run_times": {"this_property": ["r²SCAN finite-difference Γ-point phonons with their ground state (15 atoms, 75 k-points, spin-polarised): 5.1 min on 16 vCPUs (AMD EPYC).", "r²SCAN single point with Berry-phase polarisation, 46 runs (15 atoms, 120 k-points, spin-polarised): 13 to 23 s each on 16 vCPUs (AMD EPYC), summing to 15 min.", "HSE06 single point (15 atoms, 24 k-points, spin-polarised): 24 s on 16 vCPUs (AMD EPYC).", "HSE06 DFPT permittivity and Born charges with their ground state (15 atoms, 24 k-points, further k-points of its own for the field's response, spin-polarised): 3.7 min on 32 vCPUs (AMD EPYC).", "Together these used 7.4 vCPU-hours."]}}